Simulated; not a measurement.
{"formula": "Li2VPN4", "space_group": "I-4", "property": "relaxed structure and formation energy", "method": {"name": "r²SCAN", "program": "dft", "known_error": "On compounds other than oxides and halides in our tests, it missed measured formation enthalpies by 0.06 eV per atom and volumes by 1.6% on average. Its competing phases and elements may have used any of our builds. Put on one zero, their energies agreed within 0.13 meV per atom in nine of ten, but about one magnetic run in fifty ended in another state."}, "notes": ["A learned potential took the relaxation's first steps, and DFT finished it. No distortion of lower symmetry was looked for, except any that an order of spins or orbitals brings, so the crystal may be unstable against one.", "The hull is built from a list of measured and predicted phases of these elements, in the same method. Most of those were relaxed by a learned potential and then loosely by DFT, which in a few left the potential's cell as it was.", "In our tests the cohesive energies of 22 transition metals missed by 0.4 eV per atom on average, and a compound carries its elements' errors in proportion.", "A label such as Li1 counts that element's sites, in the structure's order.", "The formation energy is relative to bcc Li, bcc V, black P (measured enthalpies usually start from red P or else from white P, which lies higher) and N₂ molecules.", "Our list of phases has no other structure of this formula, so none was compared.", "The gap in r²SCAN is typically 20 to 30% too narrow, by our tests."], "structure": {"cell": {"a": 4.576, "c": 7.958}, "sites": [["Li", "2a", 0, 0, 0], ["Li", "2c", 0, 0.5, 0.25], ["V", "2b", 0, 0, 0.5], ["P", "2d", 0, 0.5, 0.75], ["N", "8g", 0.1776, 0.2669, 0.6305]], "relaxed_in": "r²SCAN", "before_relaxation": {"source": "a calculated one from the Alexandria database", "space_group": "I-4", "cell": {"a": 4.618, "c": 8.033}, "sites": [["Li", "2a", 0, 0, 0], ["Li", "2c", 0, 0.5, 0.25], ["V", "2b", 0, 0, 0.5], ["P", "2d", 0, 0.5, 0.75], ["N", "8g", 0.1763, 0.2676, 0.6307]]}}, "values": {"formation_energy_eV_per_atom": -0.952, "energy_above_hull_meV_per_atom": 40, "cohesive_energy_eV_per_atom": 4.75, "band_gap_eV": 1.93, "gap_is_direct": false, "least_direct_gap_eV": 2.2, "density_g_per_cm3": 3.03, "volume_Å3_per_atom": 10.41, "magnetic_order": "none", "dimensions_of_bonding": 3, "is_polar": false, "nearest_neighbours_Å": {"P–N": 1.64, "V–N": 1.8, "Li–N": 2.1}, "neighbours": {"Li1": "4 N at 2.10 Å [LiN₄ tetrahedron, angles 104 to 121°]", "Li2": "4 N at 2.14 Å [LiN₄ tetrahedron, angles 101 to 127°]", "V": "4 N at 1.80 Å [VN₄ tetrahedron]", "P": "4 N at 1.64 Å", "N": "1 P at 1.64 Å, 1 V at 1.80 Å (P–N–V 123°) and 2 Li at 2.10 and 2.14 Å"}, "shortest_distances_of_other_pairs_Å": {"Li–Li": 3.03, "Li–V": 3.03}, "lowest_mixture_of_other_formulas": [{"formula": "LiPN2", "space_group": "I-42d", "share_of_atoms": 0.5, "formation_energy_eV_per_atom": -0.965, "structure_is_from": "the Materials Project"}, {"formula": "LiVN2", "space_group": "Pna2_1", "share_of_atoms": 0.5, "formation_energy_eV_per_atom": -1.018, "structure_is_from": "the Materials Project"}], "energy_above_that_mixture_meV_per_atom": 40}, "notes_on_the_results": {"notes": ["Through its 4 N, each Li shares corners with 4 Li (Li–N–Li 91°), 4 V and 4 P. Through its 4 N, V shares corners with 8 Li and 4 P. Through its 4 N, P shares corners with 8 Li and 4 V.", "No moments survive from a start with parallel spins.", "The band gap is indirect, from a point near k = (0.59, 0.03, 0) to the zone-boundary point k = (0, 0, 1). The least direct gap lies at a point near k = (0.05, 0.09, 1). Here k is in the reciprocal axes of the conventional cell."]}, "run_times": {"relaxation_and_ground_state": ["The learned potential PET-OMat, first guess at the structure, which DFT may not use (8 atoms): 8 s on 4 vCPUs (AMD EPYC).", "r²SCAN single point, 2 runs (8 atoms): 9 s (432 k-points) and 12 s (5×5×5 k-mesh, spin-polarised) on 4 vCPUs (Intel Xeon).", "r²SCAN relaxation (8 atoms, 5×5×5 k-mesh, 5 steps): 12 s on 4 vCPUs (Intel Xeon).", "r²SCAN single point with band energies, 5 runs (8 atoms, 5×5×5 k-mesh): from 8 s (bands at 14 k-points) to 9 s (bands at 10 k-points) on 4 vCPUs (Intel Xeon), summing to 43 s.", "Together these used 5.6 vCPU-minutes."]}}